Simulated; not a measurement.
{"formula": "Sr2MgAg3As4", "space_group": "P-4m2", "property": "Bader charges", "method": {"name": "r²SCAN, with Bader's analysis of the density", "program": "our DFT code", "known_error": "In our tests on over 100 crystals, our DFT code's and VASP's mean charges of an element differed by 0.01 e in the median, and by about 0.3 e at most, in perchlorates, where our DFT code's match a calculation with all the electrons."}, "notes": ["Sites are numbered by element in the order of the structure's list, and are given only where an element's atoms differ by 0.05 e or more.", "A Bader charge is not an oxidation state: in a salt it's usually smaller, and in an alloy it also counts how the atoms share the space.", "Our own script averages the atoms' charges, and gives any maximum of the density on a bond between two like atoms of a non-metal or metalloid to those atoms.", "Electrons between the atoms, as in an electride, count as an atom's unless the density has a maximum there."], "structure": {"cell": {"a": 4.503, "c": 11.139}, "sites": [["Sr", "2g", 0, 0.5, 0.2642], ["Mg", "1a", 0, 0, 0], ["Ag", "1b", 0.5, 0.5, 0], ["Ag", "2g", 0, 0.5, 0.6303], ["As", "1c", 0.5, 0.5, 0.5], ["As", "1d", 0, 0, 0.5], ["As", "2g", 0, 0.5, 0.8614]], "relaxed_in": "r²SCAN", "starting_structure": "a calculated one from the Alexandria database"}, "values": {"mean_charges_e": {"Sr": 1.47, "Mg": 1.6, "Ag": -0.16, "As": -1.01}, "charges_of_unlike_sites_e": {"As1": -0.53, "As2": -0.53, "As3": -1.49}, "mean_basin_volumes_Å3": {"Sr": 19.9, "Mg": 6.9, "Ag": 21.5, "As": 28.6}}, "ground_state": {"method": "r²SCAN", "program": "our DFT code", "energy_above_hull_meV_per_atom": 82, "magnetic_order": "none"}, "run_times": {"this_property": ["Our DFT code, r²SCAN single point with Bader charges (10 atoms, 384 k-points): 41 s on 4 vCPUs (AMD EPYC)."]}}